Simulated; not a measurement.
{"material": "amorphous Si₆₁B₂₀Ge₁₉ oxide", "family": "silicate glasses and oxynitrides", "design": {"base": "Si", "second": "Ge", "second_percent": 19, "third": "B", "third_percent": 20, "fourth": null, "fourth_percent": 0, "nitrogen": 0}, "nominal_atomic_percent": {"B": 6.9, "Ge": 6.55, "O": 65.52, "Si": 21.03}, "method": "One cell of this glass, which learned potentials quenched from the melt and DFT then relaxed. One cell's values scatter about the glass's. Springs kept the hot anions from pairing. So fast a quench leaves more disorder than a real glass has, and the composition may really crystallise or unmix. VASP then calculated the cells in r²SCAN+rVV10 at one k-point, without spin. A cell counts as relaxed if no force is over 0.15 eV/Å. A learned potential proposes how the ions follow a strain or a field, and directions in which it slides are pinned. That can leave one cell's modulus a fifth too high. The moduli are Voigt's averages, an upper bound. Neighbours are counted within 1.32 times the cation's usual distance to its three nearest anions, and their means are over the cations. The mean bond length averages each kind of bond's median. The formation energy is from the elements' crystals and molecules, whose runs had their own cutoff and k-meshes, with no correction. The electrons' responses are plain r²SCAN's. The spectrum is of independent electrons on a finer mesh, with the empty bands raised by HSE06's shift. Tauc's line is fitted where α is 30,000 to 100,000 per cm, and no gap is given where it ends well below the cells' lowest transitions. The index is at 633 nm, from ε∞ in a finite field, with that spectrum's dispersion.", "check_against_measurements": {"summary": "Against measurements on dense films and bulk glasses of oxides and oxynitrides, this method's mean error, and its root-mean-square error in a change, were: density 1% low and 5% (45 cases); Young's modulus 18% low and 21% (29 cases); index 1% high and 3% (34 cases); dielectric constant κ 3% low and 37% (76 cases); Tauc gap 13% low and 23% (31 cases, and 1 with no value). Over amorphous materials of all sorts, they were 1% high and 2% for 50 bond lengths, and 1% high and 13% for 53 coordination numbers. No formation energy or thermal conductivity was compared.", "properties": {"density": {"bar": "met", "least_change_taken_as_resolved": "12%"}, "Young's modulus": {"bar": "missed, with an error in a change of 21% (23% among films), against a bar of 11% and 64% for predicting no change", "least_change_taken_as_resolved": "26%"}, "refractive index": {"bar": "missed, with an error in a change of 4.1% among films, against a bar of 3.5% and 19% for predicting no change", "least_change_taken_as_resolved": "7%"}, "dielectric constant κ": {"bar": "missed, with an error in a change of 37% (45% among films), against a bar of 15% and 90% for predicting no change", "least_change_taken_as_resolved": "57%"}, "Tauc gap": {"bar": "missed, with an error in a change of 23%, against a bar of 9% and 39% for predicting no change", "least_change_taken_as_resolved": "26%"}, "mean bond length": {"bar": "missed, with an error in a change of 2.7% among films, against a bar of 2% and 22% for predicting no change", "least_change_taken_as_resolved": "4%"}, "mean coordination number": {"bar": "missed, with an error in a change of 13% (15% among films), against a bar of 10% and 69% for predicting no change", "least_change_taken_as_resolved": "17%"}}}, "atoms_in_the_cell": {"B": 6, "Ge": 7, "O": 65, "Si": 21}, "density_g_per_cm3": 2.507, "youngs_modulus_gpa": 53.481, "mean_coordination": 3.824, "mean_bond_length_angstrom": 1.613, "formation_energy_ev_per_atom": -2.627, "static_dielectric_constant": 4.075, "refractive_index": 1.5, "tauc_gap_ev": 5.807, "bulk_modulus_gpa": 28.884, "shear_modulus_gpa": 22.445, "electronic_dielectric_constant": 2.223, "hse06_gap_between_levels_at_gamma_ev": 6.036, "failures": [], "structure_from_the_learned_potential": {"cubic_cell_side_angstrom": 11.368, "positions_angstrom": {"B": [[5.762, 9.052, 2.814], [11.284, 8.775, 6.544], [4.877, 4.809, 1.373], [10.592, 10.52, 5.006], [10.784, 2.459, 10.089], [0.485, 9.364, 0.425]], "Ge": [[4.023, 6.857, 2.769], [7.038, 3.473, 11.203], [4.719, 1.152, 5.233], [9.643, 1.579, 4.043], [6.684, 6.414, 9.701], [8.17, 1.204, 9.429], [6.533, 7.937, 7.046]], "O": [[3.999, 4.86, 6.571], [5.649, 3.885, 0.771], [8.171, 1.166, 3.24], [1.062, 3.579, 1.936], [1.483, 5.602, 0.207], [8.755, 0.221, 0.941], [6.247, 1.081, 1.522], [2.219, 3.004, 11.161], [6.834, 7.316, 11.163], [0.656, 3.044, 6.751], [5.602, 9.284, 7.661], [1.656, 9.869, 0.925], [0.471, 7.993, 0.363], [8.4, 6.446, 1.754], [2.431, 7.185, 2.121], [2.815, 3.287, 8.25], [3.688, 5.021, 10.342], [4.431, 0.383, 8.379], [8.655, 8.945, 0.493], [10.402, 2.685, 2.965], [5.651, 6.827, 6.05], [1.683, 0.962, 8.205], [8.148, 2.853, 1.071], [0.378, 3.003, 9.297], [8.359, 4.807, 4.117], [0.1, 9.991, 5.922], [9.2, 2.505, 5.422], [2.978, 9.957, 8.013], [5.044, 6.786, 9.159], [0.879, 8.263, 7.335], [5.288, 6.03, 1.826], [7.299, 4.791, 10.045], [0.668, 4.228, 4.483], [10.511, 5.337, 2.704], [7.478, 7.133, 8.303], [3.076, 7.312, 6.257], [9.565, 2.236, 9.543], [11.05, 2.203, 0.039], [5.877, 10.388, 3.023], [10.14, 8.054, 6.367], [2.66, 11.356, 10.422], [3.62, 2.298, 5.956], [3.538, 4.534, 1.519], [3.114, 7.539, 10.983], [1.658, 1.02, 1.351], [9.508, 9.822, 4.549], [6.849, 1.982, 10.289], [3.926, 5.9, 4.209], [1.048, 5.684, 6.675], [10.822, 0.409, 4.542], [6.794, 8.385, 2.246], [5.445, 3.026, 7.765], [3.972, 11.124, 1.331], [4.501, 10.889, 5.851], [10.048, 4.822, 6.15], [7.615, 8.598, 5.858], [4.454, 1.173, 3.522], [4.611, 8.442, 3.2], [7.531, 3.922, 6.586], [2.41, 6.63, 8.683], [9.17, 7.274, 4.064], [10.831, 10.18, 11.361], [7.639, 1.392, 7.783], [6.317, 1.755, 5.603], [8.636, 10.911, 9.868]], "Si": [[0.263, 4.444, 6.037], [4.181, 6.232, 5.764], [2.68, 4.499, 0.131], [3.57, 6.536, 9.773], [8.754, 4.062, 5.536], [1.095, 2.416, 0.809], [1.373, 2.559, 8.116], [3.987, 3.362, 7.144], [7.842, 1.345, 1.667], [11.345, 3.99, 3.05], [2.859, 0.031, 8.83], [4.462, 10.393, 7.399], [6.772, 2.515, 6.974], [9.063, 8.395, 5.203], [1.828, 6.977, 7.234], [9.205, 10.38, 11.341], [9.078, 5.947, 3.155], [5.117, 0.272, 2.349], [1.85, 7.141, 0.603], [2.516, 11.206, 0.657], [7.697, 7.76, 1.078]]}}, "structure_relaxed_by_dft": {"cubic_cell_side_angstrom": 11.343, "positions_angstrom": {"B": [[5.739, 9.033, 2.823], [11.269, 8.757, 6.53], [4.875, 4.788, 1.382], [10.59, 10.513, 4.998], [10.74, 2.463, 10.076], [0.486, 9.329, 0.403]], "Ge": [[3.999, 6.835, 2.775], [7.026, 3.455, 11.17], [4.691, 1.165, 5.221], [9.625, 1.583, 4.039], [6.68, 6.392, 9.658], [8.135, 1.193, 9.409], [6.521, 7.932, 7.015]], "O": [[4.011, 4.864, 6.588], [5.656, 3.867, 0.788], [8.152, 1.168, 3.24], [1.065, 3.572, 1.919], [1.488, 5.567, 0.187], [8.755, 0.209, 0.949], [6.244, 1.065, 1.509], [2.223, 2.968, 11.127], [6.797, 7.297, 11.124], [0.649, 3.043, 6.733], [5.582, 9.272, 7.642], [1.666, 9.824, 0.902], [0.467, 7.955, 0.349], [8.359, 6.418, 1.739], [2.4, 7.145, 2.127], [2.796, 3.302, 8.248], [3.713, 4.997, 10.334], [4.418, 0.397, 8.35], [8.635, 8.913, 0.49], [10.379, 2.689, 2.956], [5.658, 6.82, 6.0], [1.671, 0.974, 8.199], [8.153, 2.838, 1.052], [0.351, 3.014, 9.276], [8.33, 4.793, 4.103], [0.118, 9.979, 5.918], [9.177, 2.503, 5.421], [2.956, 9.941, 8.002], [5.038, 6.766, 9.115], [0.877, 8.241, 7.338], [5.27, 6.018, 1.832], [7.297, 4.77, 10.007], [0.682, 4.228, 4.463], [10.487, 5.335, 2.693], [7.475, 7.121, 8.264], [3.089, 7.312, 6.263], [9.51, 2.249, 9.55], [11.027, 2.18, 0.043], [5.856, 10.37, 3.053], [10.128, 8.035, 6.329], [2.663, 0.006, 10.407], [3.595, 2.309, 5.959], [3.533, 4.501, 1.524], [3.122, 7.509, 10.973], [1.652, 1.0, 1.369], [9.507, 9.817, 4.527], [6.803, 1.963, 10.261], [3.899, 5.872, 4.211], [1.068, 5.676, 6.646], [10.821, 0.432, 4.54], [6.761, 8.373, 2.228], [5.431, 3.013, 7.772], [3.972, 11.088, 1.338], [4.464, 10.873, 5.828], [10.029, 4.824, 6.122], [7.602, 8.613, 5.836], [4.447, 1.202, 3.505], [4.584, 8.421, 3.208], [7.505, 3.927, 6.58], [2.401, 6.598, 8.681], [9.131, 7.267, 4.038], [10.813, 10.148, 11.318], [7.63, 1.387, 7.754], [6.292, 1.763, 5.59], [8.61, 10.878, 9.848]], "Si": [[0.269, 4.444, 6.015], [4.181, 6.222, 5.759], [2.688, 4.462, 0.13], [3.576, 6.509, 9.755], [8.727, 4.061, 5.527], [1.098, 2.393, 0.81], [1.357, 2.57, 8.106], [3.978, 3.365, 7.15], [7.838, 1.338, 1.661], [11.327, 3.991, 3.034], [2.851, 0.044, 8.816], [4.438, 10.374, 7.375], [6.753, 2.514, 6.964], [9.043, 8.391, 5.174], [1.835, 6.964, 7.231], [9.188, 10.343, 11.313], [9.044, 5.933, 3.138], [5.114, 0.276, 2.353], [1.845, 7.105, 0.598], [2.518, 11.171, 0.664], [7.662, 7.736, 1.068]]}}, "run_times": ["melt and quench on the learned potential PET-MAD-S 1.6 (with VASP's single points, to correct its pressure), 6 runs (99 to 101 atoms): 4,199 to 6,464 s each on 4 vCPUs (AMD EPYC, Intel Xeon).", "r²SCAN+rVV10 relaxation in VASP, 6 runs (99 to 101 atoms): 547 to 1,385 s each on 16 vCPUs (AMD EPYC, Intel Xeon).", "r²SCAN response to a field in VASP, 4 runs (99 to 101 atoms): 938 to 2,203 s each on 16 vCPUs (AMD EPYC, Intel Xeon).", "r²SCAN response to a field in VASP (again, by damped steps, as the Born charges had missed their sum rule), 3 runs (99 to 101 atoms): 1,450 to 3,443 s each on 16 vCPUs (AMD EPYC, Intel Xeon).", "r²SCAN+rVV10 force constants in VASP, 4 runs (99 to 101 atoms): 1,086 to 1,916 s each on 16 vCPUs (AMD EPYC).", "r²SCAN+rVV10 elastic constants in VASP, 6 runs (99 to 101 atoms): 1,803 to 2,702 s each on 16 vCPUs (AMD EPYC).", "HSE06 levels in VASP, 4 runs (99 to 101 atoms): 150 to 242 s each on 16 vCPUs (AMD EPYC, Intel Xeon).", "r²SCAN optical spectrum in VASP, 4 runs (99 to 101 atoms): 560 to 832 s each on 16 vCPUs (AMD EPYC)."]}